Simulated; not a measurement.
{"what": "One Ar atom of 50 eV hits amorphous SiO₂ with 1.4 free OH per nm², along the normal, as an ion from a plasma would", "aimed_at": "a point 0.1 Å from the middle of the widest gap between the top atoms", "series": "Other records change one of the energy, the projectile, the angle, the aim and the surface.", "method": "Born–Oppenheimer dynamics on r²SCAN forces from plane-wave PAW DFT in VASP, at a cutoff of 400 eV, with the PAW files O_GW_new, Si_GW, H_GW and Ar_GW, the Γ point, Gaussian smearing of 0.08 eV and no dipole correction. Our script moved the atoms by velocity Verlet, with a varying time step. The slab was relaxed in r²SCAN, to forces of 0.12 eV/Å, and starts at rest, with no thermal or zero-point motion. The Ar arrives as a neutral atom with 50 eV far from the surface, and stands for an ion that has been neutralised on its way in. The atoms at the slab's back are on weak springs, with friction and a mass of at least 16 daltons, so that they take up the shock as a deep solid would. Atoms over 6.8 Å to the side of the first contact have a weaker friction, which takes up what would have spread sideways, unless the projectile has touched them or they're off their sites. Spin-polarised states are tried as atoms come loose. They're also tried every 70 steps while a bond is broken. From 112 fs on, up to 32 more trials come every four steps while a recoil of B, C, N, O, S, Se, Mo or W that has been torn from its bonds has no moment, or has come back with a high spin (when a lower one is tried), and up to 20 of them every ten steps while a bond is broken and there's no spin. A torn recoil counts as loose. If a trial's state is lower, and the atom or group that gains the moment is loose, that gets the difference back as motion, having been pulled back by too high a state. Otherwise the difference is lost. Whatever comes clear of the slab is taken out of the cell, and its energy is corrected for the rest of its way by calculating it and the slab apart. The run ends 60 fs after the last atom had 1 eV or was on its way out, or at a limit of time or steps. It goes on for up to 510 fs after the hardest collision while a halogen, or a projectile heavier than He, is driven in and most of the energy is potential, since it may then rebound. If a bond has changed, an atom other than H is over 2 Å from its place, or the slab has gained or lost an atom, it's then relaxed with its back held, which is a sudden quench.", "surface": "The slab was cut from a glass that the learned potential PET-MAD-S 1.6 quenched from the melt, and that r²SCAN+rVV10 relaxed to zero stress. Its lower part is held, and the cut bonds there are capped with H or OH. That potential chose which silanols to condense, and annealed the top, and r²SCAN+rVV10 then chose among several forms. This is one patch of 1.5 nm² of one glass, whose sites differ from each other and from other patches'. It has strained small rings, and hollows about 5 Å deep. Its two silanols are a vicinal pair, with no hydrogen bond. One top Si is strongly flattened, and may be unusually reactive. For this impact it was repeated sideways, to 2 times the area. The cell is Si₅₈O₁₁₆H₁₆, over 290 Å², and 10.0 Å thick. Here only 38 atoms count as its back, and the rest are free.", "known_errors": "This is one trajectory, and no yield or mean. The first collision changes smoothly with the aim and the energy, but what leaves and what damage stays can change wholly with a shift of a few tenths of an Å, as a real surface's vibrations would bring. The surface is undamaged, where one under a plasma is soon disordered. The electrons stay in their ground state, so an ion's neutralisation energy and any heating of the electrons are left out. Along the part of its path that lies no more than 1 Å outside the slab, Lindhard and Scharff's formula puts the projectile's loss to them at 3.1 eV (6% of its energy), which is only a rough guide for so slow an atom, and ignores the slab's gap, which should lessen it. The usual cells' sizes and frictions were tested with the learned potential NEP89 and a ZBL repulsion, on 780 impacts of Ar at 25 to 75 eV on 13 surfaces, against cells of about 800 to 1,500 atoms, which for the amorphous ones were wider but no deeper. The projectile's fate was the same in 97%, and the energy that it kept differed by a mean 0.4% of the impact's. Where either cell lost an atom off its top, both lost as many in about 70%. The counts of broken bonds differed by 28% of their mean. This sort of impact hasn't been checked against measurements.", "doubts": ["Some of these results are doubtful; see the notes after them."], "depths": "Depths count down from the host's top, which is the highest atom of its own elements in the slab at rest, outside any loose molecule, and are negative above that. Bonds are judged by distance.", "first_atoms_near_the_line_of_flight_in_r²SCAN": [{"atom": "O", "depth_Å": 3.37, "off_the_line_by_Å": 0.78, "bonded_to": "2 Si", "its_shortest_bond_Å": 1.63, "Bader_charge_e": -1.62}, {"atom": "Si", "depth_Å": 3.69, "off_the_line_by_Å": 1.48, "bonded_to": "4 O", "its_shortest_bond_Å": 1.63, "Bader_charge_e": 3.24}, {"atom": "O", "depth_Å": 3.6, "off_the_line_by_Å": 1.98, "bonded_to": "2 Si", "its_shortest_bond_Å": 1.64, "Bader_charge_e": -1.62}, {"atom": "O", "depth_Å": 7.25, "off_the_line_by_Å": 0.91, "bonded_to": "2 Si", "its_shortest_bond_Å": 1.58, "Bader_charge_e": -1.62}], "the_hardest_collision": {"about": "The step with the greatest force on the projectile, before anything had left. Its potential energy counts from the slab at rest and the projectile far away, and is a single point in each method on r²SCAN's structures.", "fs": 20.8, "depth_Å": 2.4, "nearest_atom": "O", "distance_Å": 1.55, "r²SCAN_force_eV_per_Å": 32.6, "the_projectile's_kinetic_energy_eV": 30.08, "potential_energy_eV": {"r²SCAN": 14.03, "r²SCAN+rVV10": 13.84, "PBEsol": 13.22, "RPBE": 14.52}, "the_methods'_spread": "1.30 eV, which is 3% of the impact's energy"}, "starting_structure": {"about": "36 atoms at and beneath the first contact, relaxed in r²SCAN. All places are in Cartesian Å, with x and y from the aim, and z from the host's top. The line of flight crosses x = y = 0 at z = -0.97.", "cell": [[11.864, 12.041, 0.0], [-12.232, 12.041, 0.0], [0.0, 0.0, 24.0]], "r²SCAN_gap_on_these_k-points_eV": 5.86, "atoms": ["H -0.94 3.73 0.15", "O -0.47 4.57 0.00", "O -0.23 -4.98 -0.55", "O -3.79 1.13 -0.69", "O 2.13 -3.19 -1.00", "O 4.51 -1.54 -1.08", "Si 0.83 -4.12 -1.49", "O -2.17 -1.30 -1.60", "O -4.77 -0.93 -1.65", "Si -3.30 -0.11 -1.69", "Si 3.24 -2.29 -1.87", "O -0.17 -3.06 -2.20", "O -0.87 5.41 -2.58", "O 2.44 -1.08 -2.62", "O -2.46 0.89 -2.70", "Si -1.12 -1.89 -2.77", "O 3.92 -3.38 -2.87", "O 5.31 -0.68 -3.35", "O -0.09 -0.77 -3.37", "O 1.20 4.03 -3.39", "O 1.49 1.31 -3.60", "Si 1.44 -0.34 -3.69", "O -4.70 -2.33 -3.82", "O -2.03 -2.50 -3.97", "Si -2.17 1.57 -4.14", "O -0.82 2.46 -4.16", "O -4.54 0.25 -4.20", "Si 0.79 2.66 -4.22", "Si -3.44 -3.11 -4.48", "O -3.44 2.52 -4.55", "O 1.89 -0.82 -5.18", "O -2.15 0.34 -5.19", "O 1.25 2.89 -5.77", "Si 2.72 -0.59 -6.56", "Si -2.39 0.43 -6.78", "O -0.90 0.15 -7.25"]}, "notes_on_the_results": {"doubts": ["The run reached its limit of steps at 554 fs, so more might yet have happened."]}, "run_times": ["r²SCAN relaxation in VASP, 2 runs (190 atoms): 3,736 to 6,048 s each on 32 vCPUs (Intel Xeon).", "single points of a free atom or molecule in VASP, in several spin states (r²SCAN), 2 runs (1 atoms): 32 to 85 s each on 16 vCPUs (AMD EPYC).", "a leg of a r²SCAN trajectory in VASP, 18 runs (191 atoms): 1,657 to 19,268 s each on 32 vCPUs (AMD EPYC, Intel Xeon).", "single points in VASP (r²SCAN, r²SCAN+rVV10, PBEsol, RPBE), 2 runs (190 to 191 atoms): 674 to 782 s each on 32 vCPUs (AMD EPYC).", "single points of a free atom or molecule in VASP, in several spin states (r²SCAN, r²SCAN+rVV10, PBEsol, RPBE) (1 atoms): 54 s on 16 vCPUs (AMD EPYC).", "r²SCAN single point in VASP, with Bader's charges by critic2 (190 atoms): 335 s on 32 vCPUs (AMD EPYC)."]}